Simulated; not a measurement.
{"formula": "Ba4Au2AsP", "space_group": "P2/m", "property": "Seebeck coefficient against doping and temperature", "of": {"carriers": "electrons"}, "method": {"name": "Boltzmann equation at a constant relaxation time, on r²SCAN's bands with spin–orbit coupling and without rVV10", "program": "The DFT code and BoltzTraP2 26.3.1", "known_error": "In our tests on 18 doped crystals with gaps under 1 eV in r²SCAN, it missed 76 measured coefficients by 24 μV/K in the median, and nine in ten by under 100."}, "notes": ["BoltzTraP2 interpolated the bands from 194 k-points that symmetry leaves distinct, and misses further points near the edges by about 2 meV.", "Each mass is that of one parabolic band with as many electrons and the same conductivity or Seebeck coefficient. Those are of the electrons alone, and count the undoped crystal's own among them.", "The values without an axis are for grains of all orientations side by side. In so low a symmetry the axes are the conductivity's principal ones, which are found anew at each doping and temperature.", "While one sign of carrier conducts, the coefficient depends on how the relaxation time changes with energy, and not on its length. The second set of values has scattering in proportion to the density of states, which in doped crystals missed measurements by more, nearly always falling short, and sometimes had the wrong sign.", "The highest power factor is sought among the dopings of 10¹⁷ to 10²¹ per cm³ that give the coefficient the carriers' own sign, and leave the Fermi level within 0.5 eV of the gap.", "Doping only moves the Fermi level in the static crystal's bands, which is crude at 10²¹ per cm³. Phonon drag and polarons are left out, and whether the crystal can be so doped or so heated isn't calculated.", "The remaining notes are on the crystal's structure and ground state.", "With spin–orbit coupling a gap in r²SCAN+rVV10 is usually too narrow, so it needn't be nearer the real one than the gap without."], "caution": "Some of these results are doubtful; see the notes after them.", "structure": {"cell": {"a": 7.964, "b": 4.74, "c": 8.211, "beta": 110.1}, "sites": [["Ba", "2m", 0.2737, 0, 0.7541], ["Ba", "2n", 0.2749, 0.5, 0.2619], ["Au", "1a", 0, 0, 0], ["Au", "1f", 0, 0.5, 0.5], ["As", "1e", 0.5, 0.5, 0], ["P", "1g", 0.5, 0, 0.5]], "relaxed_in": "r²SCAN+rVV10", "starting_structure": "a calculated one from the Alexandria database"}, "values": {"net_doping_per_cm3": [1e+18, 1e+19, 1e+20, 1e+21], "seebeck_coefficient_microvolt_per_K": {"300 K": [-429, -244, -98, -29], "600 K": [-528, -348, -171, -56], "900 K": [-397, -376, -224, -80]}, "seebeck_coefficient_with_scattering_by_density_of_states_microvolt_per_K": {"300 K": [-327, -154, -49, 3], "600 K": [-443, -259, -99, 2], "900 K": [-352, -301, -143, -8]}, "seebeck_coefficient_by_axis_microvolt_per_K": {"best conducting": {"300 K": [-430, -244, -98, -27], "600 K": [-530, -347, -169, -52], "900 K": [-412, -378, -220, -73]}, "second": {"300 K": [-422, -238, -99, -30], "600 K": [-524, -351, -173, -58], "900 K": [-394, -377, -226, -84]}, "third": {"300 K": [-436, -248, -98, -31], "600 K": [-531, -347, -172, -59], "900 K": [-382, -373, -226, -85]}}, "conductivity_over_relaxation_time_1e18_per_ohm_m_s": {"300 K": [0.078, 0.76, 6.8, 41], "600 K": [0.074, 0.66, 6.1, 39], "900 K": [0.4, 0.74, 5.3, 35]}, "conductivity_over_relaxation_time_by_axis_1e18_per_ohm_m_s": {"best conducting": {"300 K": [0.096, 0.94, 8.4, 48], "600 K": [0.09, 0.81, 7.5, 45], "900 K": [0.49, 0.9, 6.4, 40]}, "second": {"300 K": [0.071, 0.69, 6.0, 38], "600 K": [0.065, 0.59, 5.5, 36], "900 K": [0.37, 0.67, 4.8, 32]}, "third": {"300 K": [0.067, 0.66, 5.9, 37], "600 K": [0.065, 0.58, 5.3, 35], "900 K": [0.36, 0.66, 4.7, 32]}}, "undoped_seebeck_coefficient_microvolt_per_K": {"600 K": -559, "900 K": -397}, "undoped_seebeck_coefficient_with_scattering_by_density_of_states_microvolt_per_K": {"600 K": -543, "900 K": -359}, "undoped_seebeck_coefficient_by_axis_microvolt_per_K": {"best conducting": {"600 K": -585, "900 K": -414}, "second": {"600 K": -528, "900 K": -392}, "third": {"600 K": -556, "900 K": -379}}, "undoped_conductivity_over_relaxation_time_1e18_per_ohm_m_s": {"600 K": 0.023, "900 K": 0.38}, "undoped_conductivity_over_relaxation_time_by_axis_1e18_per_ohm_m_s": {"best conducting": {"600 K": 0.028, "900 K": 0.45}, "second": {"600 K": 0.021, "900 K": 0.34}, "third": {"600 K": 0.021, "900 K": 0.34}}, "undoped_carriers_of_each_sign_per_cm3": {"600 K": 3.3e+17, "900 K": 6.4e+18}, "fermi_level_above_the_conduction_band_bottom_eV": {"300 K": [-0.05, 0.01, 0.12, 0.37], "600 K": [-0.18, -0.06, 0.09, 0.35], "900 K": [-0.19, -0.14, 0.04, 0.32]}, "conductivity_mass_in_electron_masses": {"300 K": [0.36, 0.37, 0.42, 0.68], "600 K": [0.42, 0.43, 0.46, 0.73], "900 K": [0.5, 0.5, 0.54, 0.81]}, "seebeck_mass_in_electron_masses": {"300 K": [0.61, 0.64, 0.76, 0.97], "600 K": [0.74, 0.75, 0.8, 0.95], "900 K": [0.82, 0.82, 0.85, 0.93]}, "highest_power_factor_over_relaxation_time_1e10_W_per_m_K2_s": {"300 K": 6.7, "600 K": 19, "900 K": 31}, "doping_at_that_power_factor_per_cm3": {"300 K": 7e+19, "600 K": 2e+20, "900 K": 3e+20}, "seebeck_coefficient_at_that_power_factor_microvolt_per_K": {"300 K": -120, "600 K": -135, "900 K": -151}, "gap_of_these_bands_eV": 0.67}, "ground_state": {"method": "r²SCAN+rVV10", "program": "dft", "energy_above_hull_meV_per_atom": 90, "magnetic_order": "none"}, "notes_on_the_results": {"notes": ["The undoped crystal's own electrons and holes change the coefficient by 10 μV/K or more up to 10¹⁸ per cm³ at 600 K and up to 10¹⁹ at 900 K, and the second set's often at heavier doping and lower temperature too. Those values hang on the gap, and on giving electrons and holes the same relaxation time. r²SCAN usually makes a gap too narrow. HSE06 gives these bands a gap of 0.93 eV.", "The bands have a gap of 0.67 eV, against a gap of 0.77 eV without spin–orbit coupling.", "Within 0.3 eV of their bottom, the conduction bands have minima at the zone-boundary point k = (0, 0.5, 0.5) (one valley), at the zone-boundary point k = (0.5, 0, 0) (one valley, 0.02 eV higher) and at the zone-boundary point k = (0, 0.5, 0.5) (one valley, 0.05 eV higher). Here k is in the reciprocal axes of the conventional cell. Valleys with a barrier of under 15 meV between them count as one.", "The undoped values hang on the gap, and the coefficient above all on the assumption that electrons and holes have the same relaxation time. At 300 K the gap is too wide for the sums to give them.", "The remaining notes are on the crystal's structure and ground state.", "At its size, the gap in r²SCAN+rVV10 is typically 20 to 40% too narrow, by our tests, and can be under half the real one."]}, "run_times": {"this_property": ["r²SCAN single point, 2 runs (8 atoms): 10 s (32 k-points) and 19 s (140 k-points) on 4 vCPUs (AMD EPYC).", "r²SCAN single point with band energies (8 atoms, 80 k-points, bands at 139 k-points): 23 s on 16 vCPUs (AMD EPYC).", "r²SCAN single point with band energies (8 atoms, 80 k-points, bands at 51 k-points): 23 s on 4 vCPUs (AMD EPYC).", "r²SCAN+SOC single point with band energies, 3 runs (8 atoms, 60 k-points): from 15 s (bands at 44 k-points) to 32 s (bands at 121 k-points) on 16 vCPUs (AMD EPYC), summing to 67 s.", "BoltzTraP2, band interpolation and Boltzmann transport (8 atoms, 10 bands, 194 irreducible k-points): 5 s on 4 vCPUs (AMD EPYC).", "BoltzTraP2, band interpolation and search for valleys (8 atoms, 10 bands, 194 irreducible k-points): 3 s on 4 vCPUs (AMD EPYC).", "Together these used 28 vCPU-minutes."]}}